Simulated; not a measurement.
{"material": "amorphous Al₆₂Y₂₅Sr₁₃ oxide", "nominal_atomic_percent": {"Al": 25.46, "O": 58.93, "Sr": 5.34, "Y": 10.27}, "how_its_cells_were_made": "The learned potential PET-MAD-S 1.6 cooled 6 melts of about 101 atoms (starting temperature 3500 to 4100 K) at 77 to 90 K/ps, with its pressure corrected to DFT's, to 45% of their starting temperature, and then to 300 K in a few ps. VASP, in r²SCAN+rVV10 without spin, then relaxed each glass's atoms and volume at 0 K. Springs kept the hot anions from pairing. So fast a quench leaves more disorder than a real glass has, and the composition may really crystallise or unmix.", "cell": "Number 3 of 6. One cell's values scatter about the glass's.", "atoms_in_the_cell": {"Al": 26, "O": 60, "Sr": 6, "Y": 10}, "structure": {"method": "A learned potential's quench, last relaxed in r²SCAN+rVV10 by our DFT code.", "cubic_cell_side_angstrom": 10.918, "positions_angstrom": {"Al": [[3.18, 6.39, 10.61], [4.31, 10.47, 0.6], [10.14, 4.2, 8.43], [4.3, 3.77, 8.76], [2.39, 5.31, 4.99], [2.57, 9.1, 9.32], [1.29, 5.8, 2.14], [10.37, 9.43, 8.21], [0.77, 0.94, 3.98], [7.29, 8.51, 2.38], [8.75, 5.41, 0.05], [1.47, 10.57, 6.66], [6.34, 6.19, 3.94], [1.22, 9.01, 2.69], [8.84, 8.09, 9.96], [4.04, 8.19, 2.81], [4.29, 5.27, 2.45], [5.09, 2.59, 0.76], [8.32, 1.01, 7.32], [2.35, 3.07, 2.38], [0.37, 6.81, 9.85], [10.71, 1.35, 8.99], [1.6, 0.35, 0.49], [7.33, 4.04, 2.2], [9.68, 7.06, 3.71], [5.12, 5.24, 6.4]], "O": [[0.94, 4.59, 5.73], [1.98, 2.27, 3.95], [8.71, 4.86, 1.67], [4.0, 3.57, 1.74], [7.79, 2.98, 3.51], [2.94, 0.61, 6.09], [5.65, 8.3, 1.93], [0.41, 1.4, 10.62], [7.23, 5.61, 10.09], [5.67, 4.11, 7.67], [0.35, 9.13, 6.54], [0.4, 0.94, 5.72], [9.79, 6.8, 10.76], [6.56, 5.1, 5.32], [10.26, 0.89, 2.97], [6.65, 1.32, 7.84], [1.57, 10.29, 3.86], [4.63, 6.67, 3.79], [3.5, 9.71, 1.92], [5.52, 10.02, 10.34], [2.63, 4.99, 3.24], [9.53, 6.71, 5.44], [8.21, 0.64, 0.69], [0.39, 5.51, 8.63], [7.86, 10.0, 3.07], [8.84, 10.27, 7.44], [8.69, 4.33, 7.48], [3.51, 5.1, 9.5], [3.08, 2.69, 8.2], [5.07, 0.94, 1.42], [0.6, 10.91, 8.27], [7.28, 8.37, 9.18], [2.26, 6.91, 5.67], [2.89, 10.62, 10.31], [7.78, 7.18, 3.48], [9.48, 4.02, 10.09], [2.38, 1.47, 1.56], [9.61, 9.7, 9.96], [4.33, 9.24, 4.3], [5.56, 1.35, 4.27], [3.72, 4.41, 5.77], [4.22, 6.29, 1.05], [10.37, 8.6, 3.13], [1.08, 3.99, 1.57], [3.71, 7.9, 9.93], [2.19, 7.53, 2.62], [6.8, 2.95, 0.96], [0.84, 9.85, 1.17], [6.04, 5.04, 2.66], [0.29, 2.83, 8.14], [2.92, 9.53, 7.65], [1.04, 8.29, 9.23], [1.5, 6.22, 0.24], [5.26, 6.9, 6.86], [8.02, 8.44, 0.76], [8.45, 1.71, 5.76], [5.11, 2.73, 9.94], [9.71, 7.7, 8.33], [10.78, 5.87, 3.14], [8.95, 1.58, 8.89]], "Sr": [[1.64, 3.65, 10.14], [9.63, 4.06, 4.98], [4.31, 0.63, 8.23], [9.91, 2.66, 1.31], [7.71, 6.69, 7.33], [9.48, 10.2, 5.02]], "Y": [[1.91, 2.65, 6.37], [3.68, 0.32, 3.74], [5.86, 7.69, 10.68], [7.54, 10.64, 9.72], [6.56, 2.69, 5.51], [9.61, 10.08, 1.41], [7.03, 1.04, 2.57], [7.31, 3.41, 9.21], [0.34, 6.89, 6.73], [3.83, 8.25, 6.09]]}}, "density": {"method": "The volume that VASP's r²SCAN+rVV10 gave after the learned potential's quench.", "known_error": "It was 4% from the measured density (root mean square) in 45 oxide glasses and dense films.", "g_per_cm3": 3.93}, "thermal_conductivity": {"method": "Calculated by the harmonic theory of Allen and Feldman, in r²SCAN+rVV10 without spin, by our plane-wave PAW DFT code. That relaxed the cell's atoms again at its volume, to 0.003 eV/Å, and found its force constants by perturbation theory, at 500 eV and Γ. They were interpolated to 4×4×4 wavevectors, with the long-ranged forces of the Born charges. A mode's diffusivity sums its couplings to the others by the heat flux, and we gave that sum's delta function a Gaussian's standard deviation of 1.2 meV, which is four spacings of the lower half of the modes. The modes have Bose–Einstein statistics, and the structure is frozen at every temperature. Anharmonicity, the long free paths of sound waves, any electrons' heat and a film's interfaces are left out.", "known_error": "It usually reads low, and it failed its check on films. For about 55 bulk oxide glasses at room temperature, it gave a median 0.8 of the measured value, and 0.65 to 1.1 for eight in ten. About a quarter of those were measured as diffusivities, which we multiplied by our own heat capacities. For 19 oxide and nitride films the median was 0.8 too, but that range was 0.5 to 1.6, and it predicted the changes between one laboratory's films no better than assuming none. In–Zn and In–Ga–Zn oxides read 0.45 to 0.75, and no oxide of Hf or Zr could be checked. Other temperatures are nearly unchecked, and the cold values can be much lower still, as Si₃N₄'s was at 100 K.", "at_300_k_w_per_m_k": 0.952, "along_x_y_and_z_at_300_k_w_per_m_k": [0.958, 1.0, 0.895], "by_temperature_w_per_m_k": {"100 K": 0.444, "150 K": 0.637, "200 K": 0.778, "250 K": 0.879, "300 K": 0.952, "400 K": 1.04, "500 K": 1.1, "600 K": 1.13}}, "dielectric_response": {"method": "Perturbation theory in r²SCAN+rVV10 by our DFT code, on a shifted 2×2×2 mesh, with the ions' part from the harmonic modes at Γ. One soft mode can dominate that part in a cell.", "known_error": "These weren't themselves checked against measurements. In 356 oxide cells both constants were a median 2% above those of a method in VASP, whose static constant erred by about 25% against measured oxides. That one was 1.6 to 1.8 times too high for five of nine films with much La or Zr, and only 0.4 to 0.6 of the four highest measured constants, those of Nb₂O₅, SrTa₂O₆, LaLuO₃ and a bismuth borate.", "electronic_dielectric_constant": 3.12, "static_dielectric_constant": 12.4, "mean_born_charges_e": {"Al": 2.66, "O": -1.99, "Sr": 2.47, "Y": 3.54}}, "run_times": ["r²SCAN+rVV10 relaxation, perturbation theory with a field and Allen–Feldman sums in our DFT code (102 atoms): 531 s on 16 vCPUs (AMD EPYC)."]}